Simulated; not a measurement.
{"formula": "Ti2VFe3", "space_group": "P4/mmm", "property": "plasma frequency and Fermi velocity", "method": {"name": "r²SCAN", "program": "The DFT code and BoltzTraP2 26.3.1", "known_error": "In our tests on 28 metals, its plasma frequencies missed the measured ones by 13% in the median and were mostly too high, most of all in the magnets Fe and FeSn, at 1.7 and 2.6 times the measured."}, "notes": ["BoltzTraP2 interpolated the bands from 1496 irreducible k-points. The sums over the Fermi surface are at 300 K, without spin–orbit coupling. The plasma frequency is Drude's, unscreened. All electrons are taken to have one mean free path λ, which isn't calculated. Correlations that make electrons heavier are left out.", "These are the figures of the magnetic order that is given, and can change much with that order.", "The remaining notes are on the crystal's structure and ground state.", "r²SCAN puts the magnetic metals Cr, Fe and Co too low in energy beside many of their compounds, so one that has been made can seem unstable, most of all where that element is among its competing phases.", "r²SCAN can give a metal moments that are too large, or that the real one lacks, and can choose the wrong order."], "structure": {"cell": {"a": 2.977, "c": 8.987}, "sites": [["Ti", "2g", 0, 0, 0.3336], ["V", "1a", 0, 0, 0], ["Fe", "1d", 0.5, 0.5, 0.5], ["Fe", "2h", 0.5, 0.5, 0.158]], "relaxed_in": "r²SCAN", "starting_structure": "a calculated one from the Alexandria database"}, "values": {"plasma_frequency_eV": 5.09, "rms_fermi_velocity_1e5_m_per_s": 4.75, "resistivity_times_mean_free_path_1e-16_ohm_m2": 9.59, "lowest_plasma_frequency_eV": 5.05, "highest_plasma_frequency_eV": 5.11, "resistivity_times_mean_free_path_along_best_axis_1e-16_ohm_m2": 9.46, "resistivity_times_mean_free_path_along_worst_axis_1e-16_ohm_m2": 9.84, "spin_polarisation_of_current_percent": 47}, "ground_state": {"method": "r²SCAN", "program": "dft", "energy_above_hull_meV_per_atom": 20, "magnetic_order": "ferrimagnetic"}, "notes_on_the_results": {"notes": ["The plasma frequency is 5.11 eV in the ab plane and 5.05 along c, with a root mean square of 5.09.", "The resistivity times λ is 9.46 × 10⁻¹⁶ Ω m² in the ab plane and 9.84 along c, with a harmonic mean of 9.59.", "The mean plasma frequency is 4.36 eV for the majority spin and 2.61 eV for the minority spin, which add in squares. In these sums the two spins have 0.31 and 0.28 states per eV and atom, with root-mean-square velocities of 5.61 and 3.54 × 10⁵ m/s. With one relaxation time, the current's spin polarisation is 47%, in favour of the majority spin."]}, "run_times": {"this_property": ["r²SCAN single point with band energies (6 atoms, 1,152 k-points, bands at 105 k-points, spin-polarised): 30 s on 4 vCPUs (AMD EPYC).", "r²SCAN single point with band energies, 7 runs (6 atoms, 1,152 k-points, spin-polarised): from 13 s (bands at 234 k-points) to 26 s (bands at 576 k-points) on 16 vCPUs (AMD EPYC), summing to 2.2 min.", "BoltzTraP2, band interpolation and Boltzmann transport, 4 runs (6 atoms, 15 bands): from 11 s (105 irreducible k-points) to 30 s (1,496 irreducible k-points) on 4 vCPUs (AMD EPYC), summing to 67 s.", "Together these used 41 vCPU-minutes."]}}